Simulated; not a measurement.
{"subject": "Diffusion of one Ag adatom on Ru(0001) under 1.5% of biaxial compression", "series": ["Adatoms on Ru(0001) under 1.5% of biaxial compression, in which the adatom changes", "Ag adatoms on Ru(0001), under strain, in which the biaxial strain changes"], "substrate": "The cell has Ru₆₄ and one adatom, in 10.62 × 10.62 Å at 60°, and is 21.9 Å high. It was cut from the hcp crystal (a = 2.697 Å in r²SCAN+rVV10, and r²SCAN+rVV10's c/a of 1.577), with close-packed rows along x, and its lowest 32 atoms are held. The clean slab was relaxed in each semilocal method, also from one random shake, which found nothing lower by over 0.02 eV. No other reconstruction was tried, whatever the real face does.", "method": {"r²SCAN+rVV10": "Plane-wave PAW in the DFT code, with a cutoff of 450 eV (the middle of a smooth one), 3 × 3 k-points centred on Γ, Gaussian smearing of 0.15 eV extrapolated to zero, and a dipole correction. Sites and saddles were run without spin, unless a test of each found a lower magnetic state. Each site and saddle is converged to 0.03 eV/Å on DFT's own forces, and each saddle's DFT curvature along its path is negative or nearly zero, unless a doubt says otherwise. Forces had an SCF tolerance of 1e-6 eV an atom, which is looser than the default. Each energy had the default, and the program's search for lower electronic states.", "PBEsol": "Converged in the same way at its own lattice constant (-0.2%), with a cutoff of 420 eV. Its points began at r²SCAN+rVV10's, and it had no search of its own for other sites or paths.", "RPBE": "Converged in the same way at its own lattice constant (+1.4%), with a cutoff of 420 eV. Its points began at r²SCAN+rVV10's, and it had no search of its own for other sites or paths.", "search": "The learned potential PET-MAD-S v1.6.0 and then PET-OMAD-S v1.0.0, corrected to this case's 13 r²SCAN+rVV10 points, proposed the structures. From 6 unlike places it found 2 sites and traced 1 path between sites, and 5 exchanges with one surface atom, of which DFT followed the lowest if it came within about 0.6 eV of the hops. Every energy here is DFT's, but which sites a saddle joins, and the stability of each point in other directions, rest on that corrected potential. An exchange that DFT didn't follow can still end far below the adatom's lowest site.", "left_out": "The energies have no zero-point or thermal part, and no spin–orbit coupling. The cell is neutral, and the surface has no defects but those named."}, "known_errors": ["No measurement on a strained, capped, alloyed or partly covered metal was compared. Against 87 measured barriers on flat faces, mostly of metals, r²SCAN+rVV10's median error is 26% (0.08 eV), more often too high than too low, which misses our mark of 20%. Between cases that share an adatom or a substrate and differ by over 0.1 eV, it has the right order in 169 of 186 pairs, with a mean error of 47% of the mean difference. The measurements have errors too, and those of different laboratories sometimes differ severalfold. On the 67 that all three have, the median errors are 25% in r²SCAN+rVV10, 26% in PBEsol and 19% in RPBE.", "Against 26 measured adsorption energies of metal atoms, nearly all on metals, r²SCAN+rVV10's median error is 26% (0.53 eV; always guessing the measured median gives 15%), and it binds too strongly in 21. That misses our mark of 10%.", "A harder search from other starts, begun on another potential, was made for 24 random cases of this sort. It changed none of 31 barriers by over 0.03 eV, and 2 more had a value in only one of the searches. Rearranged structures are only met by chance, and it met one over 0.1 eV below the usual search's lowest in 1 of those cases. In one its lowest site was 1.6 eV (20%) higher.", "In 15 random cases on flat metals, two more layers with a finer k-mesh and more vacuum changed barriers by a mean of 0.01 eV (2% of their mean size) and at most 0.03 eV, and adsorption energies by a mean of 0.04 eV (1% or less of their mean size) and at most 0.14 eV. In 1 case the larger cell gave no barrier. In one more the two cells' lowest sites were unlike structures, 2.8 eV apart.", "In 11 random cases on flat metals, a wider cell changed barriers by a mean of 0.01 eV (3% of their mean size) and at most 0.07 eV, and adsorption energies by a mean of 0.04 eV (1% of their mean size) and at most 0.11 eV. In one more the two cells' lowest sites were unlike structures, 1.1 eV apart."], "meanings": "An adsorption energy is from the clean slab and the free atom, and is negative where the atom binds. A barrier for hopping is the highest saddle on the lowest route that was found from the adatom's lowest site to a copy of it, less that site's energy. A structure counts as rearranged, and not as a site, if an atom of the slab has left its place, or if the adatom lies over 2 Å below where it would touch the slab from above (by covalent radii).", "doubts": ["Some of these results are doubtful; see the notes after them."], "energies_eV": {"barrier for hopping, in the easiest direction": {"r²SCAN+rVV10": 0.065, "PBEsol": 0.069, "RPBE": 0.051}, "adsorption energy": {"r²SCAN+rVV10": -2.996, "PBEsol": -2.933, "RPBE": -2.129}}, "agreement_between_methods": ["The barrier for hopping spans 0.018 eV among these 3 methods, or 29% of their mean size.", "The adsorption energy spans 0.867 eV among these 3 methods, or 32% of their mean size.", "They agree on the sign of each energy that more than one of them gives."], "rates_per_second": {"about": "At 25, 100, 250 and 400 °C, for crossing one copy of that saddle from the site that its barrier counts from, by transition-state theory with no tunnelling or recrossing. Every method takes r²SCAN+rVV10's prefactors, which treat the adatom alone, on a held slab, as a quantum harmonic oscillator. The prefactors haven't been checked against measurements, and an error of 0.1 eV in a barrier changes a rate 49-fold at 25 °C and 5.6-fold at 400 °C.", "hopping, in the easiest direction": {"prefactor": "1.1e12, 1.1e12, 1.1e12, 1.1e12 (from vibrations of 1.5, 1.5 and 4.2 THz at the site, and 2.0 and 4.2 THz across the saddle)", "note": "The barrier is under 3 kT from 25 °C in r²SCAN+rVV10, PBEsol and RPBE. The motion is then no longer by separate hops, and the rate is only a scale.", "r²SCAN+rVV10": "8.8e10, 1.5e11, 2.6e11, 3.6e11", "PBEsol": "7.5e10, 1.3e11, 2.4e11, 3.4e11", "RPBE": "1.5e11, 2.3e11, 3.6e11, 4.6e11", "fastest_over_slowest": "2, 1.8, 1.5, 1.4"}}, "routes_in_r²SCAN+rVV10": {"barrier for hopping, in the easiest direction": "Routes of this height span the whole plane. On the corrected potential one of them has 2 moves, of 1.4 and 1.6 Å, and advances by (2.7, 0.0) Å."}, "sites_and_saddles_in_r²SCAN+rVV10": {"lowest site": {"place": "an hcp hollow (above an atom of the second layer)", "nearest_neighbours_A": "3 Ru at 2.73", "height_over_the_clean_slab's_outermost_atom_A": 2.24, "most_displaced_atom_of_the_slab": "Ru, by 0.02 Å", "adatom's_Bader_charge_e": 0.06, "adatom's_Hirshfeld_moment_muB": 0.0, "change_in_the_work_function_eV": -0.56, "atoms_around_the_adatom_A": "Ag 0.00 0.00 0.00; Ru 0.00 1.55 -2.24; Ru 1.35 -0.78 -2.24; Ru -1.35 -0.78 -2.24; Ru 2.66 1.53 -2.24; Ru -2.66 1.53 -2.24; Ru 0.00 -3.07 -2.24"}, "saddle of the hop": {"energy_over_the_lowest_site_eV": 0.065, "place": "a bridge", "nearest_neighbours_A": "2 Ru at 2.66", "height_over_the_clean_slab's_outermost_atom_A": 2.27, "most_displaced_atom_of_the_slab": "Ru, by 0.04 Å", "adatom's_Bader_charge_e": 0.06, "adatom's_Hirshfeld_moment_muB": 0.0, "change_in_the_work_function_eV": -0.57, "adatom's_rough_share_of_the_motion_along_the_path": 1.0, "atoms_around_the_adatom_A": "Ag 0.00 0.00 0.00; Ru -0.67 -1.18 -2.29; Ru 0.68 1.17 -2.29; Ru -1.98 1.14 -2.25; Ru 1.98 -1.15 -2.25; Ru -3.32 -1.15 -2.26; Ru -0.66 3.45 -2.26; Ru 0.67 -3.46 -2.26; Ru 3.33 1.15 -2.26"}, "other site 1": {"energy_over_the_lowest_site_eV": 0.0, "place": "an fcc hollow (above no atom of the second layer)", "nearest_neighbours_A": "3 Ru at 2.73", "height_over_the_clean_slab's_outermost_atom_A": 2.25, "most_displaced_atom_of_the_slab": "Ru, by 0.02 Å", "adatom's_Bader_charge_e": 0.06, "adatom's_Hirshfeld_moment_muB": 0.0, "change_in_the_work_function_eV": -0.56, "atoms_around_the_adatom_A": "Ag 0.00 0.00 0.00; Ru -1.34 0.78 -2.25; Ru 0.00 -1.55 -2.25; Ru 1.35 0.78 -2.25; Ru -2.65 -1.53 -2.24; Ru 0.00 3.06 -2.24; Ru 2.66 -1.53 -2.24"}}, "clean_surface": {"work_function_eV": {"r²SCAN+rVV10": 5.23, "PBEsol": 5.25, "RPBE": 4.91}, "top_layer's_d_band_centre_from_the_Fermi_level_eV": {"r²SCAN+rVV10": {"Ru": -1.63}}}, "free_atom": {"moment_muB": {"r²SCAN+rVV10": 1.0, "PBEsol": 1.0, "RPBE": 1.0}}, "notes_on_the_results": {"doubts": ["For the lowest site, saddle of the hop and other site 1, the program warned in r²SCAN+rVV10 that it couldn't rule out a lower magnetic state."]}, "run_times": ["r²SCAN+rVV10 relaxation of a bulk metal in the DFT code (2 atoms): 12 s on 8 vCPUs (AMD EPYC).", "r²SCAN+rVV10 relaxation of a clean slab (64 atoms): 849 s on 16 vCPUs (AMD EPYC).", "search for sites and paths on the learned potential PET-MAD-S v1.6.0 (65 atoms): 152 s on 8 vCPUs (AMD EPYC).", "r²SCAN+rVV10 single points that steer the search in the DFT code, 2 runs (65 atoms): 69 to 357 s each on 16 vCPUs (Intel Xeon).", "search for sites and paths on the learned potential PET-OMAD-S v1.0.0, corrected to the DFT points so far, 2 runs (65 atoms): 101 to 158 s each on 8 vCPUs (AMD EPYC).", "r²SCAN+rVV10 points that settle a minimum, and its search for lower states, in the DFT code, 2 runs (65 atoms): 1,117 to 1,145 s each on 16 vCPUs (AMD EPYC).", "r²SCAN+rVV10 points that settle a saddle, and its search for lower states, in the DFT code (65 atoms): 1,121 s on 16 vCPUs (AMD EPYC).", "r²SCAN+rVV10 single point of a clean slab, with the search for lower states, in the DFT code (64 atoms): 1,135 s on 16 vCPUs (AMD EPYC).", "r²SCAN+rVV10 states of a free atom in the DFT code (1 atoms): 28 s on 8 vCPUs (AMD EPYC).", "r²SCAN+rVV10 single points for the adatom's vibrations in the DFT code, 2 runs (65 atoms): 282 to 453 s each on 16 vCPUs (AMD EPYC 9755, Intel Xeon Platinum 8259CL).", "PBEsol relaxation of a bulk metal in the DFT code (2 atoms): 8 s on 8 vCPUs (AMD EPYC).", "PBEsol relaxation of a clean slab, 2 runs (64 atoms): 26 to 295 s each on 16 vCPUs (AMD EPYC).", "PBEsol single point of a clean slab, with the search for lower states, in the DFT code (64 atoms): 287 s on 16 vCPUs (AMD EPYC).", "PBEsol states of a free atom in the DFT code (1 atoms): 9 s on 8 vCPUs (AMD EPYC).", "PBEsol points that settle a saddle, and its search for lower states, in the DFT code (65 atoms): 652 s on 16 vCPUs (Intel Xeon).", "PBEsol points that settle a minimum, and its search for lower states, in the DFT code, 2 runs (65 atoms): 255 s each on 16 vCPUs (AMD EPYC, Intel Xeon).", "RPBE relaxation of a bulk metal in the DFT code (2 atoms): 8 s on 8 vCPUs (AMD EPYC).", "RPBE relaxation of a clean slab, 2 runs (64 atoms): 19 to 280 s each on 16 vCPUs (AMD EPYC).", "RPBE single point of a clean slab, with the search for lower states, in the DFT code (64 atoms): 216 s on 16 vCPUs (AMD EPYC).", "RPBE states of a free atom in the DFT code (1 atoms): 10 s on 8 vCPUs (AMD EPYC).", "RPBE points that settle a saddle, and its search for lower states, in the DFT code (65 atoms): 303 s on 16 vCPUs (Intel Xeon).", "RPBE points that settle a minimum, and its search for lower states, in the DFT code, 2 runs (65 atoms): 241 to 354 s each on 16 vCPUs (Intel Xeon)."]}